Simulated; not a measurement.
{"formula": "BiGa(SeO3)3", "space_group": "P2_12_12_1", "property": "band gap", "method": {"name": "HSE06, without phonons or spin–orbit coupling, but for the values that name the coupling", "program": "dft", "known_error": "In our tests on 56 compounds of Tl, Pb or Bi, HSE06 without spin–orbit coupling missed the measured gap by 0.5 eV on average, and was usually too wide."}, "notes": ["The change that spin–orbit coupling makes to the gap is from HSE06 made self-consistent with it.", "HSE06's band edges weren't searched for again with the coupling, so its gap with that may really be narrower.", "In our tests on 16 gaps under 4 eV, HSE06 with the coupling was 0.2 eV narrower than measured on average, and it can be 1 eV narrower in an ionic crystal."], "caution": "The crystal's structure or ground state is in some doubt; see the notes after the results.", "structure": {"cell": {"a": 7.531, "b": 8.63, "c": 12.791}, "sites": [["Bi", "4a", 0.2148, 0.209, 0.0314], ["Ga", "4a", 0.2515, 0.2256, 0.3294], ["Se", "4a", 0.0668, 0.4472, 0.8215], ["Se", "4a", 0.0756, 0.9021, 0.2777], ["Se", "4a", 0.0894, 0.4018, 0.5425], ["O", "4a", 0.039, 0.6414, 0.8264], ["O", "4a", 0.0436, 0.3976, 0.9523], ["O", "4a", 0.0552, 0.08, 0.3336], ["O", "4a", 0.084, 0.6021, 0.5474], ["O", "4a", 0.1189, 0.3784, 0.4126], ["O", "4a", 0.136, 0.8842, 0.9481], ["O", "4a", 0.141, 0.3414, 0.2063], ["O", "4a", 0.1459, 0.9006, 0.7135], ["O", "4a", 0.1689, 0.7898, 0.373]], "relaxed_in": "r²SCAN", "starting_structure": "a calculated one from the Open Quantum Materials Database"}, "values": {"band_gap_eV": 5.07, "gap_type": "direct", "valence_top_at": "Γ", "conduction_bottom_at": "Γ", "least_direct_gap_eV": 5.07, "band_gap_with_spin_orbit_eV": 4.4, "gap_type_with_spin_orbit": "indirect, but nearly direct", "least_direct_gap_with_spin_orbit_eV": 4.42}, "ground_state": {"method": "r²SCAN", "program": "dft", "energy_above_hull_meV_per_atom": 0, "band_gap_eV": 4.19, "band_gap_with_spin_orbit_eV": 3.61, "magnetic_order": "none"}, "notes_on_the_results": {"notes": ["The remaining notes are on the crystal's structure and ground state.", "The ground state's band edges weren't searched for again with spin–orbit coupling, so its gap with that may be too wide."]}, "run_times": {"this_property": ["HSE06 single point with band energies, 2 runs (56 atoms, 8 k-points): 60 s (bands at 4 k-points) and 63 s (bands at 1 k-point) on 32 vCPUs (Intel Xeon).", "HSE06+SOC single point with band energies (56 atoms, 8 k-points, bands at 1 k-point): 12 min on 32 vCPUs (Intel Xeon).", "Together these used 7.5 vCPU-hours."]}}